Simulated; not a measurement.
{"formula": "Mn4PdS8", "space_group": "C2/m", "property": "magnetic moments under pressure", "method": {"name": "r²SCAN, from cells of slightly less and more volume with the shape and atoms relaxed, at 0 K", "program": "dft", "known_error": "In our tests of r²SCAN on three strongly magnetic metals, the net moment's fall with pressure was within 12% of the measured one in two of them, but three times too small in YFe₂, and in 29 crystals whose d ln m/d ln V was 1 or more, another meta-GGA found no magnetic order in half, and typically differed by a factor of two in the rest."}, "notes": ["The remaining notes are on the crystal's structure and ground state.", "Without a U, r²SCAN can turn an insulating sulfide or selenide with moments into a metal, as r²SCAN did GaV₄S₈ in our tests, though most such metals had no gap in HSE06 either.", "r²SCAN can give a metal moments that are too large, or that the real one lacks, and can choose the wrong order."], "caution": "The crystal's structure or ground state is in some doubt; see the notes after the results.", "values": {"log_moment_slope_with_log_volume": 0.48, "hydrostatic_bulk_modulus_GPa": 53.3}, "structure": {"cell": {"a": 11.905, "b": 6.811, "c": 8.158, "beta": 135.38}, "sites": [["Mn", "4g", 0, 0.2703, 0], ["Mn", "4i", 0.2663, 0, 0.0207], ["Pd", "2c", 0, 0, 0.5], ["S", "4i", 0.0127, 0, 0.2018], ["S", "4i", 0.4619, 0, 0.7503], ["S", "8j", 0.2153, 0.2436, 0.7635]], "relaxed_in": "r²SCAN", "starting_structure": "a calculated one from the Alexandria database"}, "ground_state": {"method": "r²SCAN", "program": "dft", "energy_above_hull_meV_per_atom": 39, "magnetic_order": "antiferromagnetic"}, "notes_on_the_results": {"notes": ["With 2% less and more volume (steps of 0.02 in ln V), and the shape and atoms relaxed, in the same magnetic order, the pressure changes by +1.13 and −1.00 GPa, which is a bulk modulus of 53.3 GPa. Each 1% of volume changes a by 0.32%, b by 0.17% and c by 0.51%, and the angles too.", "The integral of the spin density's size, which is 1.20 μB per atom, changes by −0.99% when squeezed and by +0.94% when stretched, so d ln m/d ln V is 0.48.", "The remaining notes are on the crystal's structure and ground state.", "In its magnetic order, a distortion strains the crystal by up to 0.4% and shifts atoms by up to 0.02 Å, which is averaged out in the structure that is given."]}, "run_times": {"this_property": ["r²SCAN relaxation in a fixed cell, 9 runs (26 atoms, 216 k-points, spin-polarised): from 1.8 min (3 steps) to 4.7 min (5 steps) on 16 vCPUs, summing to 25 min."]}}